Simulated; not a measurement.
{"formula": "KCa(CO3)F", "space_group": "P-6m2", "property": "infrared spectrum", "method": {"name": "r²SCAN, from the harmonic vibrations at Γ and the Born charges", "program": "dft", "known_error": "In our tests of r²SCAN on 200 measured infrared and Raman lines of 41 crystals, half of the frequencies were within 1.6% and nine in ten within 7%, soft ones worst, but no intensity was compared with a measurement."}, "notes": ["Only a few kinds of bond are examined in naming a mode's motion, so it may also stretch others.", "The lines are at their harmonic, transverse frequencies. Stability away from Γ wasn't calculated. Intensities are areas, averaged over directions and for a mole of the formula as it's written. A relative one has the largest as 100, and is null where symmetry forbids the line. Brackets give the direction of the field that is absorbed. Only the main shares of the kinetic energy are given.", "The remaining notes are on the crystal's structure and ground state.", "The gap in r²SCAN is typically 20 to 30% too narrow, by our tests."], "structure": {"cell": {"a": 5.079, "c": 4.457}, "sites": [["K", "1a", 0, 0, 0], ["Ca", "1d", "1/3", "2/3", 0.5], ["C", "1f", "2/3", "1/3", 0.5], ["O", "3k", 0.8127, 0.1873, 0.5], ["F", "1c", "1/3", "2/3", 0]], "relaxed_in": "r²SCAN", "starting_structure": "a measured one from the Crystallography Open Database"}, "values": {"infrared_active_lines": 9, "strongest_line_cm-1": 1474, "its_intensity_km_per_mol": 2327, "total_intensity_km_per_mol": 3488, "highest_polar_longitudinal_frequency_cm-1": 1557, "lines": [{"frequency_cm-1": 122, "symmetry": "E′ (⊥ c)", "relative_intensity": 6, "raman_active": true, "kinetic_energy": "F 54%, K 45%"}, {"frequency_cm-1": 129, "symmetry": "A2′", "relative_intensity": null, "raman_active": false, "kinetic_energy": "O 100%", "motion": "turns CO₃ groups"}, {"frequency_cm-1": 149, "symmetry": "E″", "relative_intensity": null, "raman_active": true, "kinetic_energy": "O 100%", "motion": "turns CO₃ groups"}, {"frequency_cm-1": 157, "symmetry": "E′ (⊥ c)", "relative_intensity": 0, "raman_active": true, "kinetic_energy": "F 33%, K 31%, O 21%"}, {"frequency_cm-1": 176, "symmetry": "A2″ (∥ c)", "relative_intensity": 0, "raman_active": false, "kinetic_energy": "K 62%, Ca 26%"}, {"frequency_cm-1": 191, "symmetry": "A2″ (∥ c)", "relative_intensity": 4, "raman_active": false, "kinetic_energy": "O 48%, Ca 18%", "motion": "shifts CO₃ groups"}, {"frequency_cm-1": 199, "symmetry": "E′ (⊥ c)", "relative_intensity": 24, "raman_active": true, "kinetic_energy": "Ca 63%, O 30%"}, {"frequency_cm-1": 398, "symmetry": "A2″ (∥ c)", "relative_intensity": 11, "raman_active": false, "kinetic_energy": "F 70%, Ca 30%"}, {"frequency_cm-1": 709, "symmetry": "E′ (⊥ c)", "relative_intensity": 2, "raman_active": true, "kinetic_energy": "O 92%", "motion": "bends CO₃ groups"}, {"frequency_cm-1": 861, "symmetry": "A2″ (∥ c)", "relative_intensity": 2, "raman_active": false, "kinetic_energy": "C 78%, O 22%", "motion": "bends CO₃ groups"}, {"frequency_cm-1": 1095, "symmetry": "A1′", "relative_intensity": null, "raman_active": true, "kinetic_energy": "O 100%", "motion": "stretches C–O symmetrically"}, {"frequency_cm-1": 1474, "symmetry": "E′ (⊥ c)", "relative_intensity": 100, "raman_active": true, "kinetic_energy": "C 73%, O 27%", "motion": "stretches C–O antisymmetrically"}]}, "ground_state": {"method": "r²SCAN", "program": "dft", "energy_above_hull_meV_per_atom": 0, "magnetic_order": "none"}, "notes_on_the_results": {"notes": ["By symmetry, the optical modes are A1′ + E″, seen in Raman spectra alone; 4A2″, seen in infrared spectra alone; 5E′, seen in both Raman and infrared spectra; and A2′, seen in neither.", "The Born charges, as means over directions and each element's atoms, are 1.20 for K, 2.36 for Ca, 1.99 for C, −1.45 for O and −1.20 for F. A line's dipole needn't follow from the mean Born charges, since their principal values run from 0.19 to 2.89 for C, from −2.24 to −0.70 for O and from −1.70 to −0.95 for F."]}, "run_times": {"this_property": ["r²SCAN DFPT Γ-point phonons, permittivity and Born charges with their ground state (7 atoms, 5×5×5 k-mesh, further k-points of its own for the field's response): 18 s on 4 vCPUs (AMD EPYC)."]}}